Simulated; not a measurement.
{"title": "Hydrogen abstraction by a radical, on α-cristobalite SiO₂(101) with 4.9 single silanols per nm²: first W(NtBu)₂(NMe₂)₂ binds at O–H and loses NMe₂ as HNMe₂; and in this step the radical NH₂ takes a hydrogen from the grafted group's NMe₂", "sort": "hydrogen abstraction by a radical", "process": "Steps of this sort occur in a plasma's half-cycle of atomic layer deposition. These molecules and this surface are one of many combinations that were calculated for comparison, and need not be a working process.", "equation": "O–W(NtBu)₂(NMe₂)* + NH₂ → O–W(NtBu)₂(NMeCH₂)* + NH₃", "notation": "A star marks what is bound to the surface. The atoms before a grafted atom count the surface's hydrogens that its ligands have taken, and it may be bonded to more. NtBu is tert-butylimido and NMe₂ is dimethylamido.", "surface": "α-cristobalite SiO₂(101) with 4.9 single silanols per nm², carrying the product of O–H* + W(NtBu)₂(NMe₂)₂ → O–W(NtBu)₂(NMe₂)* + HNMe₂. Its W atom is bonded to one O of the face's own", "molecules": ["W(NtBu)₂(NMe₂)₂, bis(tert-butylimido)bis(dimethylamido)tungsten (BTBMW)", "NH₂, amino radical"], "series": [{"series": "on α-cristobalite SiO₂(101) with 4.9 single silanols per nm²: first W(NtBu)₂(NMe₂)₂ binds at O–H and loses NMe₂ as HNMe₂; and in this step the radical R takes a hydrogen from the grafted group's NMe₂", "what_changes": "the radical R", "here": "NH₂"}], "method": {"slab": "The slab was cut from the bulk crystal, with two sheets of tetrahedra. Its lowest layers are held at the bulk's places, and their cut bonds are capped with H. Its top was annealed with the learned potential PET-MAD-S 1.6, and r²SCAN+rVV10 then chose among several forms. The cell has r²SCAN+rVV10's own lattice constants. For this record DFT relaxed all but the 40 held atoms of the slab's 149 (WSi₃₂C₁₀H₃₉N₃O₆₄), in a periodic cell of 12.86 by 12.86 Å at 99° (1.63 nm²) that is 27.5 Å high. Any DFT that went into making the slab beforehand, as for its lattice constants, was done in our DFT code, another plane-wave PAW code.", "dft": "Plane-wave PAW DFT in VASP 6.6.1, with a cutoff of 500 eV, the Γ point alone, Gaussian smearing of 0.01 eV and a dipole correction. Each gas is one molecule in a box, at the same cutoff. The PAW datasets are VASP's C_GW_new, H_GW, N_GW_new, O_GW_new, Si and W_sv_GW, whose projectors are applied in real space on slabs. Structures were converged on r²SCAN+rVV10's own forces, to 0.03 eV/Å unless a doubt says otherwise, by our optimiser, in which a learned potential only chooses the next point. Each energy is then a single point from a fresh start, with its total moment held at a whole number. Where a closed shell on a slab had orbitals that polarise easily, or a narrow gap, a start with opposed moments was tried too, and a triplet if that won, if the gap was narrow or, in r²SCAN+rVV10, if one atom had filled and empty levels close together. A molecule with a small gap was tried at other total moments. Other methods began from r²SCAN+rVV10's moments, and on a slab kept an open shell's total. The lowest state is given, and that search can miss a lower one. The values in HSE06-D3(BJ), rev-vdW-DF2 and RPBE are such single points on r²SCAN+rVV10's structures, and not those methods' own minima or saddles. RPBE has no dispersion term, so can put a state that dispersion binds, as it does a large adsorbed molecule, far too high. Short launches in RPBE start each run, seed its spins, and print the charges of r²SCAN+rVV10's orbitals, which they then hold still. Their energies and forces, of which VASP can warn, aren't used.", "search": "The radical was set down by rule at the 2 most open sites, and the path was sought in DFT from there, with no wider search. Each saddle has a negative curvature in DFT, and was followed down on both sides. Another path, or another reaction altogether, may exist.", "zero_point_terms": "They are harmonic, from the vibrations of 8 atoms at and around the reacting bonds, with all the others held. Each is for r²SCAN+rVV10's own states, and needn't suit a method whose value is between others. DFT's are from central differences of 0.03 Å, which soften the turning of an X–H, so that a free H₂'s or HF's reads up to about 200i cm⁻¹. "}, "known_errors": ["This sort of step hasn't been checked against measurements. Where 17 of our saddles' energies from the gas were set against experiments, mostly for small molecules on silicon and metals, r²SCAN+rVV10 was off by 0.38 eV on average (70% of their mean size), and too low in 16. On the same structures the error was 0.30 eV (55%) in rev-vdW-DF2, 0.28 eV (51%) in RPBE. These checks, and any counts of repeated searches, are from calculations in our DFT code, another code. On our DFT code's structures for 81 cases, VASP's barriers and energies differed from that code's by a mean 0.016 eV in r²SCAN+rVV10 (1.4% of their mean size), by 0.009 eV or less in HSE06-D3(BJ) and RPBE (under 1%), and by 0.031 eV in rev-vdW-DF2 (3%). In the 38 quickest of 64 cases that were repeated whole, r²SCAN+rVV10's values differed by a median 0.013 eV (1%). But three of those searches ended with another path or site, and had values up to fourfold, or 1.5 eV, apart.", "In our DFT code, a finer k-mesh moved barriers and reaction energies by under 0.01 eV on average (under 1%), and by 0.17 eV at most.", "Energies are electronic ones, extrapolated to no smearing, with no zero-point, thermal or entropy terms and no spin–orbit coupling. They hold for this slab and coverage, and the slab's size wasn't varied for this case."], "doubts": ["Some of these results are doubtful; see the notes after them."], "reacting_bonds": {"site_and_mechanism": "from a CH₃ bonded to one N", "bonds_to_form": ["N150–H147"], "bonds_to_break": ["C143–H147"]}, "outcome": "One saddle was found on the path. The path's largest rise is from the path's end to the products apart.", "values": [{"quantity": "barrier", "definition": "The energy of the saddle less that of the path's start.", "eV": {"r²SCAN+rVV10": 0.16, "HSE06-D3(BJ)": 0.2, "rev-vdW-DF2": -0.03, "RPBE": -0.06}, "agreement": "The slab's 3 methods with dispersion lie on both sides of zero, and span 0.23 eV, or 144% of r²SCAN+rVV10's value. RPBE, without dispersion, has the opposite sign to r²SCAN+rVV10.", "zero_point_term_to_add_eV": {"r²SCAN+rVV10": -0.06}}, {"quantity": "saddle's energy from the gas", "definition": "The energy of the saddle less that of the reactants apart. It's negative where the saddle lies below the gas's level.", "eV": {"r²SCAN+rVV10": -0.04, "HSE06-D3(BJ)": 0.03, "rev-vdW-DF2": -0.2, "RPBE": 0.01}, "agreement": "The slab's 3 methods with dispersion lie on both sides of zero, and span 0.23 eV.", "zero_point_term_to_add_eV": {"r²SCAN+rVV10": -0.02}}, {"quantity": "reverse barrier", "definition": "The energy of the saddle less that of the path's end.", "eV": {"r²SCAN+rVV10": 0.97, "HSE06-D3(BJ)": 1.0, "rev-vdW-DF2": 0.9, "RPBE": 0.8}, "agreement": "The slab's 3 methods with dispersion span 0.10 eV, or 10% of r²SCAN+rVV10's value.", "zero_point_term_to_add_eV": {"r²SCAN+rVV10": -0.11}}, {"quantity": "largest rise", "definition": "Each method's own largest rise from one state to a later one, between the reactants and the products, among the states that it calculated. In r²SCAN+rVV10 it's from the path's end to the products apart.", "eV": {"r²SCAN+rVV10": 0.2, "HSE06-D3(BJ)": 0.2, "rev-vdW-DF2": 0.15, "RPBE": 0.07}, "agreement": "The slab's 3 methods with dispersion span 0.05 eV, or 25% of r²SCAN+rVV10's value.", "zero_point_term_to_add_eV": {"r²SCAN+rVV10": -0.04}}, {"quantity": "adsorption energy", "definition": "The energy of the path's start less that of the reactants apart. It's negative where the gas binds, before it reacts. That state is only where the aimed path led, and no other place was searched.", "eV": {"r²SCAN+rVV10": -0.19, "HSE06-D3(BJ)": -0.17, "rev-vdW-DF2": -0.17, "RPBE": 0.07}, "agreement": "The slab's 3 methods with dispersion agree on the sign, and span 0.02 eV, or 11% of r²SCAN+rVV10's value. RPBE, without dispersion, has the opposite sign to r²SCAN+rVV10.", "zero_point_term_to_add_eV": {"r²SCAN+rVV10": 0.04}}, {"quantity": "reaction energy", "definition": "The energy of the products apart less that of the reactants apart. It's negative where the step releases energy. The surface after was relaxed from this path's end, and may not be in its lowest form.", "eV": {"r²SCAN+rVV10": -0.81, "HSE06-D3(BJ)": -0.82, "rev-vdW-DF2": -0.95, "RPBE": -0.92}, "agreement": "The slab's 3 methods with dispersion agree on the sign, and span 0.14 eV, or 17% of r²SCAN+rVV10's value. RPBE, without dispersion, has the same sign as r²SCAN+rVV10.", "zero_point_term_to_add_eV": {"r²SCAN+rVV10": 0.05}}, {"quantity": "reaction energy before anything leaves", "definition": "The energy of the path's end less that of the reactants apart.", "eV": {"r²SCAN+rVV10": -1.01, "HSE06-D3(BJ)": -0.97, "rev-vdW-DF2": -1.09, "RPBE": -0.79}, "agreement": "The slab's 3 methods with dispersion agree on the sign, and span 0.12 eV, or 12% of r²SCAN+rVV10's value. RPBE, without dispersion, has the same sign as r²SCAN+rVV10.", "zero_point_term_to_add_eV": {"r²SCAN+rVV10": 0.09}}, {"quantity": "desorption energy of what leaves", "definition": "The energy of the products apart less that of the path's end. It includes the surface's relaxation afterwards, and no barrier to it was searched for.", "eV": {"r²SCAN+rVV10": 0.2, "HSE06-D3(BJ)": 0.15, "rev-vdW-DF2": 0.15, "RPBE": -0.13}, "agreement": "The slab's 3 methods with dispersion agree on the sign, and span 0.05 eV, or 25% of r²SCAN+rVV10's value. RPBE, without dispersion, has the opposite sign to r²SCAN+rVV10.", "zero_point_term_to_add_eV": {"r²SCAN+rVV10": -0.04}}], "rate_constants": {"about": "log₁₀ of rates in s⁻¹ over one saddle at one site, by harmonic transition-state theory. Each takes its method's energies, and r²SCAN+rVV10's quantum vibrations of the atoms that the zero-point terms cover, with those under 50 cm⁻¹ raised to that. The spread is that of the methods with dispersion. It isn't the whole error, since tunnelling, other paths, anharmonic motion and the other atoms' entropy are left out. None is given where a barrier is too low for the theory, or from a molecule that the method binds by under 3kT. They haven't been checked against measurements, and aren't rates of growth or etching.", "tables": [{"of": "From the gas over the saddle. It's for a free site and an ideal gas at 1 Torr, and holds while adsorbed molecules mostly desorb again. None is given where they would mostly fill the site.", "rates": [{"celsius": 100, "log10_per_second": {"r²SCAN+rVV10": 4.2, "HSE06-D3(BJ)": 3.3, "rev-vdW-DF2": null, "RPBE": 3.5}}, {"celsius": 200, "log10_per_second": {"r²SCAN+rVV10": 4.1, "HSE06-D3(BJ)": 3.3, "rev-vdW-DF2": null, "RPBE": 3.6}}, {"celsius": 300, "log10_per_second": {"r²SCAN+rVV10": 4.1, "HSE06-D3(BJ)": 3.4, "rev-vdW-DF2": null, "RPBE": 3.6}}, {"celsius": 400, "log10_per_second": {"r²SCAN+rVV10": 4.0, "HSE06-D3(BJ)": 3.5, "rev-vdW-DF2": null, "RPBE": 3.7}}]}, {"of": "From the path's start over the saddle. The molecule can desorb instead, so this doesn't rank gases by how readily they react.", "rates": [{"celsius": 100, "log10_per_second": {"r²SCAN+rVV10": 10.8, "HSE06-D3(BJ)": 10.2, "rev-vdW-DF2": null, "RPBE": null}}, {"celsius": 200, "log10_per_second": {"r²SCAN+rVV10": 11.1, "HSE06-D3(BJ)": 10.6, "rev-vdW-DF2": null, "RPBE": null}}, {"celsius": 300, "log10_per_second": {"r²SCAN+rVV10": 11.2, "HSE06-D3(BJ)": null, "rev-vdW-DF2": null, "RPBE": null}}]}, {"of": "Backwards from the path's end over the saddle. The molecule can desorb instead, so this doesn't rank gases by how readily they react.", "rates": [{"celsius": 100, "log10_per_second": {"r²SCAN+rVV10": 0.7, "HSE06-D3(BJ)": 0.2, "rev-vdW-DF2": 1.7, "RPBE": null}, "spread_in_decades": 1.5}, {"celsius": 200, "log10_per_second": {"r²SCAN+rVV10": 3.1, "HSE06-D3(BJ)": null, "rev-vdW-DF2": null, "RPBE": null}}, {"celsius": 300, "log10_per_second": {"r²SCAN+rVV10": 4.6, "HSE06-D3(BJ)": null, "rev-vdW-DF2": null, "RPBE": null}}]}]}, "notes": ["A separate search over sites and conformers found no product of this equation alone that lies more than 0.05 eV below this path's.", "HSE06-D3(BJ)'s exact exchange is on VASP's coarser grid (PRECFOCK = Fast). "], "states": {"about": "All of these are r²SCAN+rVV10's, unless a key names another method. An atom's number is its place in the cell, and a bonded neighbour is any atom within about 1.3 times the sum of the covalent radii, which at a saddle can be a mere contact. Energies count from the surface before the step, with any arriving gas far away. An imaginary wavenumber is from DFT's curvature along a direction that the optimiser's model gave, so its size is roughly a lower limit. Stiff vibrations are the harmonic ones above 1300 cm⁻¹, of the atoms around the reacting bonds alone. An atom's moment is that within its Voronoi cell. A slab's gap and edges are those of the whole thin slab at its k-points, surface states and underside included, so they aren't the material's own. Where a molecule has no bound empty level, its LUMO is a state of its box. The dipole is the whole cell's, and is positive where its positive end is on top. Bader's charges are from VASP's smooth valence density, in basins that critic2 found, and in tests lay up to 0.23 e from those of our DFT code (about 6% of Si's, and 10% of H's). ", "in_order": [{"state": "the surface before the step", "is": "a minimum", "lengths_Å": {"C143–H147": 1.1}, "stiff_vibrations_per_cm": [1437, 1476, 1485, 2973, 3031, 3124], "bonded_neighbours_Å": {"C143": "H149 1.09, H148 1.10, H147 1.10, N142 1.45", "H147": "C143 1.10"}, "bader_charges_e": {"C143": 0.39, "H147": 0.0}, "gap_eV": {"r²SCAN+rVV10": 4.19, "HSE06-D3(BJ)": 5.08}, "band_edges_from_the_vacuum_eV": {"r²SCAN+rVV10": {"highest_filled": -5.58, "lowest_empty": -1.39}, "HSE06-D3(BJ)": {"highest_filled": -6.15, "lowest_empty": -1.07}}, "dipole_e_Å": 0.42}, {"state": "the arriving gas", "is": "a molecule of NH₂", "stiff_vibrations_per_cm": [1527, 3339, 3430], "bonded_neighbours_Å": {"N150": "H151 1.03, H152 1.03"}, "bader_charges_e": {"N150": -0.76}, "moments_muB": {"molecule": 1.0, "N150": 0.86}, "homo_lumo_gap_eV": {"r²SCAN+rVV10": 3.94, "HSE06-D3(BJ)": 5.16}}, {"state": "the path's start", "is": "a minimum", "energy_eV": -0.19, "lengths_Å": {"N150–H147": 2.64, "C143–H147": 1.1}, "bonded_neighbours_Å": {"C143": "H149 1.09, H148 1.10, H147 1.10, N142 1.46", "H147": "C143 1.10", "N150": "H152 1.03, H151 1.03"}, "bader_charges_e": {"C143": 0.31, "H147": 0.03, "N150": -0.81, "sum over the atoms from the gas": -0.02}, "moments_muB": {"cell": 1.0, "N150": 0.84}, "gap_eV": {"r²SCAN+rVV10": 2.04, "HSE06-D3(BJ)": 3.04}, "dipole_e_Å": 0.29}, {"state": "the saddle", "is": "a saddle", "energy_eV": -0.04, "lengths_Å": {"N150–H147": 1.47, "C143–H147": 1.21}, "angles_deg": {"C143–H147–N150": 172}, "imaginary_wavenumber_per_cm": 591, "bonded_neighbours_Å": {"C143": "H149 1.09, H148 1.10, H147 1.21, N142 1.42", "H147": "C143 1.21", "N150": "H152 1.03, H151 1.03"}, "bader_charges_e": {"C143": 0.31, "H147": 0.2, "N150": -0.97}, "moments_muB": {"cell": 1.0, "N150": 0.54, "C143": 0.16}, "gap_eV": {"r²SCAN+rVV10": 1.76, "HSE06-D3(BJ)": 2.64}, "dipole_e_Å": 0.22}, {"state": "the path's end", "is": "a minimum", "energy_eV": -1.01, "lengths_Å": {"N150–H147": 1.02, "C143–H147": 2.79}, "stiff_vibrations_per_cm": [1475, 1648, 1654, 3128, 3260, 3427, 3539, 3563], "bonded_neighbours_Å": {"C143": "H149 1.08, H148 1.08, N142 1.36", "H147": "N150 1.02", "N150": "H152 1.01, H147 1.02, H151 1.02"}, "bader_charges_e": {"C143": 0.38, "H147": 0.42, "N150": -1.24}, "moments_muB": {"cell": 1.0, "C143": 0.48, "W112": 0.17}, "gap_eV": {"r²SCAN+rVV10": 1.52, "HSE06-D3(BJ)": 2.16}, "dipole_e_Å": 0.37}, {"state": "the surface after the step", "is": "a minimum", "stiff_vibrations_per_cm": [1475, 3110, 3249], "bonded_neighbours_Å": {"C143": "H149 1.08, H148 1.09, N142 1.36"}, "bader_charges_e": {"C143": 0.34}, "moments_muB": {"cell": 1.0, "C143": 0.46, "W112": 0.14}, "gap_eV": {"r²SCAN+rVV10": 1.54, "HSE06-D3(BJ)": 2.2}, "band_edges_from_the_vacuum_eV": {"r²SCAN+rVV10": {"highest_filled": -4.14, "lowest_empty": -2.6}, "HSE06-D3(BJ)": {"highest_filled": -4.53, "lowest_empty": -2.33}}, "dipole_e_Å": 0.49}, {"state": "the leaving gas", "is": "a molecule of NH₃", "lengths_Å": {"N150–H147": 1.01}, "stiff_vibrations_per_cm": [1661, 1664, 3449, 3571, 3574], "bonded_neighbours_Å": {"H147": "N150 1.01", "N150": "H151 1.01, H147 1.01, H152 1.01"}, "bader_charges_e": {"H147": 0.4, "N150": -1.23}, "homo_lumo_gap_eV": {"r²SCAN+rVV10": 6.21, "HSE06-D3(BJ)": 6.75}}]}, "structures": {"about": "Positions in Å of the reacting groups and the atoms that hold them, with the vacuum along +z. The slab is periodic in its plane, so two bonded atoms may be printed a cell apart. The minima and saddles are r²SCAN+rVV10's.", "the path's start": "N142 -0.49 11.95 16.28; C143 -1.05 13.19 16.80; H147 -1.20 13.11 17.89; H148 -2.03 13.38 16.33; H149 -0.39 14.03 16.59; N150 0.44 11.81 19.50; H151 0.95 11.65 18.62; H152 1.05 12.46 20.01", "the saddle": "N142 -0.47 11.82 16.22; C143 -1.04 12.96 16.85; H147 -1.08 12.75 18.04; H148 -2.09 13.11 16.57; H149 -0.45 13.86 16.69; N150 -0.92 12.48 19.48; H151 0.10 12.55 19.49; H152 -1.22 13.40 19.82", "the path's end": "N142 -0.45 12.02 16.18; C143 -1.00 13.21 16.50; H147 -0.17 12.64 19.10; H148 -2.04 13.26 16.80; H149 -0.38 14.10 16.46; N150 0.06 11.68 19.35; H151 0.75 11.38 18.67; H152 0.52 11.72 20.25"}, "notes_on_the_results": {"doubts": ["The radical takes a hydrogen bond from a surface OH neither at the path's start nor at its top saddle. "]}, "run_times": ["search for the lowest product with the learned potential PET-MAD and D3(BJ), 2 runs (152 to 159 atoms): 752 to 1,139 s each on 16 vCPUs (AMD EPYC, Intel Xeon).", "first guesses at the step's saddles with the learned potential PET-MAD and D3(BJ) (159 atoms): 1,074 s on 16 vCPUs (AMD EPYC).", "relaxations with a learned potential, and not DFT (149 atoms): 53 s on one shared H100.", "checks of the proposed structures with the learned potential PET-MAD and D3(BJ) (159 atoms): 117 s on 8 vCPUs (AMD EPYC).", "r²SCAN+rVV10 relaxation in VASP, with the learned potential PET-MAD choosing the steps (112 atoms): 765 s on 16 vCPUs (AMD EPYC).", "r²SCAN+rVV10 single point in VASP, after a rough start in RPBE, 14 runs (112 to 152 atoms): 283 to 1,825 s each on 32 vCPUs (AMD EPYC, Intel Xeon).", "r²SCAN+rVV10 relaxation of a molecule in VASP, with the learned potential PET-MAD choosing the steps, 5 runs (3 to 47 atoms): 99 to 4,562 s each on 8 vCPUs (AMD EPYC, Intel Xeon).", "r²SCAN+rVV10 single point of a molecule in VASP, after a rough start in RPBE, 3 runs (3 to 47 atoms): 106 to 547 s each on 8 vCPUs (AMD EPYC).", "r²SCAN+rVV10 relaxation in VASP, with the learned potential PET-MAD choosing the steps, 10 runs (148 to 149 atoms): 616 to 6,871 s each on 32 vCPUs (AMD EPYC, Intel Xeon).", "r²SCAN+rVV10 search for saddles and their ends in VASP, with the learned potential PET-MAD choosing the steps (152 atoms): 15,859 s on 32 vCPUs (AMD EPYC).", "rev-vdW-DF2 single point of a molecule in VASP, after a rough start in RPBE, 2 runs (3 to 4 atoms): 43 to 164 s each on 8 vCPUs (AMD EPYC).", "RPBE single point of a molecule in VASP, after a rough start in RPBE, 2 runs (3 to 4 atoms): 18 to 84 s each on 8 vCPUs (AMD EPYC).", "HSE06-D3(BJ) single point of a molecule in VASP, after a rough start in RPBE, 2 runs (3 to 4 atoms): 28 to 76 s each on 8 vCPUs (AMD EPYC).", "rev-vdW-DF2 single point in VASP, after a rough start in RPBE, 5 runs (148 to 152 atoms): 629 to 1,076 s each on 16 vCPUs (AMD EPYC).", "RPBE single point in VASP, after a rough start in RPBE, 5 runs (148 to 152 atoms): 465 to 775 s each on 16 vCPUs (AMD EPYC, Intel Xeon).", "HSE06-D3(BJ) single point in VASP, after a rough start in RPBE, 5 runs (148 to 152 atoms): 1,303 to 3,698 s each on 32 vCPUs (AMD EPYC, Intel Xeon).", "r²SCAN+rVV10 force constants by finite differences in VASP, 5 runs (148 to 152 atoms): 2,390 to 23,822 s each on 32 vCPUs (AMD EPYC, Intel Xeon).", "r²SCAN+rVV10 force constants by finite differences in VASP, 2 runs (3 to 4 atoms): 617 to 2,277 s each on 8 vCPUs (AMD EPYC)."]}